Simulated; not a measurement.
{"formula": "YAgMgF6", "space_group": "P4_2nm", "property": "doping limits", "method": {"name": "r²SCAN supercells of the charged native defects, at one k-point, corrected for their size, and set against HSE06's band edges", "program": "VASP 6.6.1, with our DFT code for the band edges and the permittivity, and pydefect 0.10.1 for the correction", "known_error": "Where two crystals' limits differed by 0.75 eV or more, the one with the lower value had reached the higher measured carrier density in 26 of 26 p-type pairs, mostly against three oxides, and 36 of 47 n-type ones, and in wide gaps the limits can be too hopeful by 0.7 eV or more."}, "notes": ["The limits are from vacancies of Ag, Y, Mg and F; the vacancy of a whole YF₆ ion; interstitial Ag, Y, Mg and F; the antisites F on Ag, F on Y, F on Mg, Ag on F, Y on F, Y on Ag, Y on Mg, Mg on F, Mg on Ag, Ag on Y, Ag on Mg and Mg on Y. Net charges are in brackets, with any spin. With its electrons paired, each is taken at its usual charges, or, if it has none, at growing charges of both signs, up to one that is too great for it, and beyond 4 only as far as its ions' full charges lead. Unpaired electrons are tried where one of those states has a level for them. A listed state needn't be the defect's stable one anywhere in the gap, and at a high charge may include carriers that the host traps beside it. No molecular ion was calculated as an interstitial. The supercell has 72 atoms, and its images lie 10.2 Å apart. There, at one mean-value k-point, away from Γ, VASP relaxed 136 defect structures with PBEsol, and then, with r²SCAN, each defect's best at each charge that it held. A relaxation stops, often at its first step in the second functional, once it is predicted to gain under 4 meV more in the first or 8 meV in the second, and that gain is counted. One that runs out of steps may have up to 50 meV left. The size correction (after Kumagai and Oba) uses a static permittivity of 6.0 to 7.1 by axis.", "A limit is the Fermi level at which the first of these native defects costs nothing, and says nothing of whether a dopant dissolves or is shallow. The growth may be as rich in F as the element is at 0 K, and isn't limited by the hot gas.", "The remaining notes are on the crystal's structure and ground state.", "r²SCAN puts Cu's and Ag's filled d levels too high, so such a compound's gap is typically 1 to 2 eV too narrow, and can close."], "structure": {"cell": {"a": 5.111, "c": 10.054}, "sites": [["Ag", "2a", 0, 0, 0], ["Y", "2a", 0, 0, 0.3283], ["Mg", "2a", 0, 0, 0.6669], ["F", "4c", 0.1736, 0.1736, 0.5092], ["F", "4c", 0.2011, 0.2011, 0.8031], ["F", "4c", 0.2267, 0.2267, 0.1856]], "relaxed_in": "r²SCAN", "starting_structure": "a calculated one from the Alexandria database"}, "values": {"host_band_gap_eV": 4.93, "p_type_limit_above_valence_band_eV": null, "n_type_limit_below_conduction_band_eV": null, "growth_for_these_limits": "the best for each doping", "are_only_lower_bounds": true}, "ground_state": {"method": "r²SCAN", "program": "our DFT code", "energy_above_hull_meV_per_atom": 92, "magnetic_order": "none"}, "notes_on_the_results": {"notes": ["Aligned by the mean electrostatic potential, HSE06's valence-band top lies 1.09 eV below r²SCAN's, and its conduction-band bottom 0.52 eV above r²SCAN's, whose gap is 3.31 eV with the supercell's settings. HSE06 can make a gap this wide too narrow, and both limits too hopeful. In our tests the limits were up to 0.7 eV too hopeful in main-group oxides and nitrides, and the gaps fell shortest in salts, while those of titanates and a tantalate were about right. The chemical potentials are bounded by the crystal's competing phases, calculated in our DFT code with r²SCAN at 0 K. Any lower form of its own formula is ignored. These energies put the crystal 92 meV per atom above its competing phases of other formulas, so it is taken as level with them, which narrows the chemical potentials' range or fixes them. No growth is in equilibrium with so unstable a crystal. Its own atoms' chemical potentials are on average 0.09 eV higher than those that are used, and one element's may be many times that, which could shift a limit either way.", "p-type limit: not settled, since a calculation gave no energy for interstitial F (+), which might pin first. The structures that did settle put it at 0.14 eV or more, counted from the valence-band top into the gap. With the Fermi level at that value, Mg on Ag (+) costs nothing. This is with chemical potentials, counted from the elements at 0 K, of −0.76 eV for Ag, −13.10 eV for Y, −8.28 eV for Mg and −1.61 eV for F, in equilibrium with solid MgF₂ from the Materials Project, solid YAgF₄ (structure by analogy), solid AgF₂ from the Materials Project, solid YF₃ from the Materials Project and solid AgMgF₃ from the Materials Project.", "In that growth, with the Fermi level at the valence-band top, the formation energies, in the order in which the donors would pin it, are −0.14 eV for Mg on Ag (+), 0.09 eV for interstitial Ag (+), 0.44 eV for Y on Ag (2+), 0.32 eV for Y on Mg (+), 0.98 eV for interstitial Mg (2+), 0.66 eV for the F vacancy (+), 2.45 eV for interstitial Y (3+), 2.48 eV for Mg on F (3+), 2.66 eV for the YF₆ vacancy (3+), 6.88 eV for Y on F (3+, spin 1/2), 4.82 eV for Mg on F (2+, spin 1/2), 5.47 eV for the YF₆ vacancy (2+, spin 1/2), 3.19 eV for Ag on F (+, spin 1/2), 8.38 eV for Y on F (2+) and 6.69 eV for Mg on F (+). For a lower form of interstitial Y (3+), interstitial Y (2+), Ag on F (2+), a lower form of Y on F (2+), Y on F (4+) and Y on F (+) there is only a rough estimate from PBEsol, by which each would pin the Fermi level later. Mg on Ag (+) has 6 F at 2.05 to 2.11 Å, where Ag had 6 F at 2.36 to 2.48 Å.", "n-type limit: not settled, since the whole cell rearranged around one form of F on Ag (2−), which might pin first. The structures that did settle put it at 3.19 eV or more, counted from the conduction-band bottom into the gap. With the Fermi level at that value, interstitial F (−) costs nothing. This is with chemical potentials, counted from the elements at 0 K, of −0.17 eV for Ag, −11.34 eV for Y, −7.10 eV for Mg and −2.20 eV for F, in equilibrium with solid MgF₂ from the Materials Project, solid YAgF₄ (structure by analogy), solid YF₃ from the Materials Project, solid AgMgF₃ from the Materials Project and solid Ag₂F from the Materials Project. The limit depends on how stable solid YAgF₄ really is, for which only a predicted structure was used.", "In that growth, with the Fermi level at the conduction-band bottom, the formation energies, in the order in which the acceptors would pin it, are −3.19 eV for interstitial F (−), −2.97 eV for Mg on Y (−), −2.94 eV for the Ag vacancy (−), −4.83 eV for Ag on Y (2−), −7.24 eV for the Y vacancy (3−), −2.39 eV for Ag on Y (−, spin 1/2), −4.56 eV for the Y vacancy (2−, spin 1/2), −2.18 eV for Ag on Mg (−), −4.24 eV for F on Ag (2−), −4.04 eV for the Mg vacancy (2−), −5.75 eV for the Y vacancy (4−, spin 1/2), −0.97 eV for the Mg vacancy (−, spin 1/2), 0.76 eV for the F vacancy (2−, spin 1/2), 3.08 eV for Ag on F (4−), 2.60 eV for Ag on F (3−, spin 1/2), 0.87 eV for the F vacancy (−), 2.46 eV for Ag on F (2−), 8.17 eV for Mg on F (3−), 3.23 eV for Ag on F (−, spin 1/2), 7.97 eV for Mg on F (2−, spin 1/2) and 8.39 eV for Mg on F (−). Where a defect costs more at a greater charge, by these energies it never takes that charge with the Fermi level in the gap. For F on Ag (4−), F on Y (4−), F on Mg (3−), a lower form of Ag on F (2−), a lower form of Ag on F (4−), Y on F (2−), Y on F (4−), a lower form of Mg on F (−), a lower form of Mg on F (3−) and a lower form of Mg on F (2−, spin 1/2) there is only a rough estimate from PBEsol, by which each would pin the Fermi level later. Interstitial F (−) has 2 Y at 2.32 Å, 6 F at 2.56 to 2.81 Å and 2 Ag at 2.60 Å.", "F on Y (2+), Ag on F (4+), Ag on F (3+) and Y on Mg (2+) are left out, since each doesn't hold that charge here, and takes electrons from the valence band or from distant atoms. The F vacancy (2+), F on Ag (2+), F on Ag (4+), F on Y (+), F on Mg (+), F on Mg (3+), F on Y (2−) and F on Mg (−) are left out, since each gave no energy, so a limit may in truth lie deeper in the gap. Whether a defect holds a charge was tested only in PBEsol or r²SCAN, so a state that is left out might be held with the Fermi level between r²SCAN's band edge and HSE06's. One of the runs for each of F on Y (2+) and Ag on F (4+) gave no usable energy, so a cheaper form may have been missed. A hole or an electron in a wide orbital that is made of a band's own states is taken to move with that band's edge from r²SCAN to HSE06. The formation energies above include that change, which is 0.52 eV for the Y vacancy (4−, spin 1/2)."]}, "run_times": {"this_property": ["Our DFT code, r²SCAN single point (18 atoms, 75 k-points): 9 s on 4 vCPUs (Intel Xeon).", "Our DFT code, HSE06 single point with band energies (18 atoms, 18 k-points, bands at 1 k-point): 32 s on 16 vCPUs (AMD EPYC).", "Our DFT code, r²SCAN single point with band energies (18 atoms, 64 k-points, bands at 4 k-points): 12 s on 4 vCPUs (Intel Xeon).", "Our DFT code, r²SCAN DFPT Γ-point phonons, permittivity and Born charges with their ground state (18 atoms, 75 k-points, further k-points of its own for the field's response): 54 s on 16 vCPUs (AMD EPYC).", "pydefect, finite-size charge corrections, 150 runs: 2 to 4 s each on 4 vCPUs, summing to 6.8 min.", "Our DFT code, r²SCAN DFPT permittivity and Born charges with their ground state (18 atoms, 75 k-points, further k-points of its own for the field's response): 26 s on 16 vCPUs (AMD EPYC).", "Our DFT code, RPA@r²SCAN dielectric matrix at one q-point with its ground state (18 atoms, 4 k-points, 1,095 empty bands, 150 eV screening cutoff): 33 s on 16 vCPUs (Intel Xeon).", "Our DFT code, DD-RSH-CAM single point (18 atoms, 18 k-points): 57 s on 16 vCPUs (Intel Xeon).", "Our DFT code, DD-RSH-CAM's screened stand-in single point with band energies (18 atoms, 18 k-points, bands at 1 k-point): 78 s on 16 vCPUs (Intel Xeon).", "Its runs, timed or not, include those on the perfect crystal, and any on an element, but not those behind its hull of competing phases."]}}